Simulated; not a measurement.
{"material": "WSeTe on Mo₀.₂₅W₀.₇₅S₂", "family": "stacked monolayers of transition-metal dichalcogenides", "design": {"first": "Mo0.25W0.75S2", "second": "WSeTe"}, "what": "The band offsets of one monolayer on another. The barrier for an electron is the second sheet's conduction edge less the first's, and for a hole the first's valence edge less the second's. Where a sheet's two faces are of different elements, the one named last faces the other sheet. A polar sheet's free structure may be given either way up. No sheet's stability was tested. Structures are Cartesian, in Å.", "method": "Each free sheet is relaxed in r²SCAN+rVV10 within its structure type, after a rough relaxation in PBEsol. Its band edges against the vacuum are HSE06's, with r²SCAN's shift by spin–orbit coupling. A slightly strained common cell, relaxed in r²SCAN+rVV10, adds the dipole that joining makes. It stands for a twisted or incommensurate stack, on which the spacing and binding depend. The sheets' mixing of states and screening of each other are left out, as are excitons, and an alloy is one ordered cell. All is in VASP, without spin polarisation.", "check_against_measurements": {"summary": "Five measured barriers for electrons, all between dichalcogenides of Mo, W or Pt, were missed by 0.07 eV on average, and the difference between two that share a sheet by 0.13 eV, against 0.29 for predicting no change. Three are differences of excitons' energies that neglect their binding, so are probably too small (Baranowski 2017, Catanzaro 2023, Zhao 2024), one is converted from a valence offset (Li 2021, with Goryca 2019's gaps), and the only one from tunnelling spectra was missed by 0.26 eV (Zhang 2025). No polar sheet, no sheet of Zr, Hf or Pd, and no gap or binding energy was checked.", "properties": {"barrier for electrons": {"bar": "missed, with only five measured junctions and four independent changes, where it asks for six of each (their error in a change was 0.13 eV, against 0.29 for predicting none)", "least_change_taken_as_resolved": "0.3 eV"}}, "failed": {"barrier for holes": "an error in a change of 1.12 eV, against a bar of 0.35 and 1.07 for predicting no change, mostly through three doubtful measurements among nine"}}, "first": {"name": "Mo0.25W0.75S2", "formula": "MoW3S8", "structure_type": "trigonal prisms, with the metals ordered in a 2×2 cell", "edges_against_the_facing_vacuum_eV": {"r2SCAN": {"valence": -5.96, "conduction": -4.065}, "HSE06": {"valence": -6.17, "conduction": -3.912}, "HSE06_with_spin_orbit_shift": {"valence": -5.996, "conduction": -3.948}}, "edges_in_this_cell's_zone": ["K", "K"], "gap_eV": 2.048, "least_direct_gap_eV": 2.048, "vacuum_rise_from_far_to_facing_side_eV": -0.0, "before_relaxing": {"symbols": ["S", "Mo", "S", "S", "W", "S", "S", "W", "S", "S", "W", "S"], "cell": [[6.3142, 0.0, 0.0], [-3.1571, 5.468258, 0.0], [0.0, 0.0, 17.153204]], "positions": [[-0.0, 1.822753, 7.0], [0.0, 0.0, 8.576602], [-0.0, 1.822753, 10.153204], [-1.57855, 4.556881, 7.0], [-1.57855, 2.734129, 8.576602], [-1.57855, 4.556881, 10.153204], [3.1571, 1.822753, 7.0], [3.1571, 0.0, 8.576602], [3.1571, 1.822753, 10.153204], [1.57855, 4.556881, 7.0], [1.57855, 2.734129, 8.576602], [1.57855, 4.556881, 10.153204]]}, "relaxed": {"symbols": ["S", "Mo", "S", "S", "W", "S", "S", "W", "S", "S", "W", "S"], "cell": [[6.348721, 0.0, 0.0], [-3.17436, 5.498154, 0.0], [0.0, 0.0, 17.122658]], "positions": [[-0.0, 1.835131, 7.0], [-0.0, 0.0, 8.561329], [-0.0, 1.835131, 10.122658], [-1.58509, 4.580588, 7.0], [-1.58176, 2.752206, 8.561329], [-1.58509, 4.580588, 10.122658], [3.17436, 1.832718, 7.002283], [-0.0, 5.491895, 8.561329], [3.17436, 1.832718, 10.120376], [1.58509, 4.580588, 7.0], [1.58176, 2.752206, 8.561329], [1.58509, 4.580588, 10.122658]]}}, "second": {"name": "WSeTe", "formula": "WTeSe", "structure_type": "trigonal prisms, like MoS₂", "edges_against_the_facing_vacuum_eV": {"r2SCAN": {"valence": -4.731, "conduction": -3.255}, "HSE06": {"valence": -4.903, "conduction": -3.104}, "HSE06_with_spin_orbit_shift": {"valence": -4.648, "conduction": -3.154}}, "edges_in_this_cell's_zone": ["K", "K"], "gap_eV": 1.493, "least_direct_gap_eV": 1.493, "vacuum_rise_from_far_to_facing_side_eV": -0.772, "before_relaxing": {"symbols": ["Se", "W", "Te"], "cell": [[3.3667, 0.0, 0.0], [-1.68335, 2.915648, 0.0], [0.0, 0.0, 17.626594]], "positions": [[-0.0, 1.943765, 7.0], [0.0, 0.0, 8.681272], [-0.0, 1.943765, 10.626594]]}, "relaxed": {"symbols": ["Se", "W", "Te"], "cell": [[3.420132, 0.0, 0.0], [-1.710066, 2.961921, 0.0], [0.0, 0.0, 17.471381]], "positions": [[-0.0, 1.974614, 7.0], [-0.0, 0.0, 8.614194], [-0.0, 1.974614, 10.471381]]}}, "alignment": "type II, with electrons in Mo₀.₂₅W₀.₇₅S₂ and holes in WSeTe, 0.79 eV apart", "barriers_from_first_into_second_eV": {"electron": 0.7, "hole": -1.254}, "stack": {"principal_strains": [[-0.0143, -0.0143], [0.0149, 0.0149]], "spacing_A": 3.677, "rigid_binding_meV_per_A2": 17.9, "rise_of_second_sheet_by_the_dipole_eV": -0.094, "before_relaxing": {"symbols": ["S", "Mo", "S", "S", "W", "S", "S", "W", "S", "S", "W", "S", "S", "Mo", "S", "S", "W", "S", "S", "W", "S", "S", "W", "S", "S", "Mo", "S", "S", "W", "S", "S", "W", "S", "S", "W", "S", "S", "Mo", "S", "S", "W", "S", "S", "W", "S", "S", "W", "S", "Se", "W", "Te", "Se", "W", "Te", "Se", "W", "Te", "Se", "W", "Te", "Se", "W", "Te", "Se", "W", "Te", "Se", "W", "Te", "Se", "W", "Te", "Se", "W", "Te", "Se", "W", "Te", "Se", "W", "Te", "Se", "W", "Te", "Se", "W", "Te"], "cell": [[12.515789, 0.0, 0.0], [-6.257894, 10.838992, 0.0], [0.0, 0.0, 24.086039]], "positions": [[-0.0, 1.808877, 7.0], [0.0, 0.0, 8.561329], [-0.0, 1.808877, 10.122658], [-1.562414, 4.515057, 7.0], [-1.559131, 2.712832, 8.561329], [-1.562414, 4.515057, 10.122658], [3.128947, 1.806499, 7.002283], [-0.0, 5.413326, 8.561329], [3.128947, 1.806499, 10.120376], [1.562413, 4.515057, 7.0], [1.559131, 2.712832, 8.561329], [1.562413, 4.515057, 10.122658], [-3.128947, 7.228373, 7.0], [-3.128947, 5.419496, 8.561329], [-3.128947, 7.228373, 10.122658], [-4.691361, 9.934553, 7.0], [-4.688078, 8.132328, 8.561329], [-4.691361, 9.934553, 10.122658], [-1e-06, 7.225995, 7.002283], [-3.128948, 10.832822, 8.561329], [-1e-06, 7.225995, 10.120376], [-1.566534, 9.934553, 7.0], [-1.569816, 8.132328, 8.561329], [-1.566534, 9.934553, 10.122658], [6.257894, 1.808877, 7.0], [6.257895, 0.0, 8.561329], [6.257894, 1.808877, 10.122658], [4.695481, 4.515057, 7.0], [4.698763, 2.712832, 8.561329], [4.695481, 4.515057, 10.122658], [9.386841, 1.806499, 7.002283], [6.257894, 5.413326, 8.561329], [9.386841, 1.806499, 10.120376], [7.820308, 4.515057, 7.0], [7.817025, 2.712832, 8.561329], [7.820308, 4.515057, 10.122658], [3.128947, 7.228373, 7.0], [3.128947, 5.419496, 8.561329], [3.128947, 7.228373, 10.122658], [1.566534, 9.934553, 7.0], [1.569816, 8.132328, 8.561329], [1.566534, 9.934553, 10.122658], [6.257894, 7.225995, 7.002283], [3.128947, 10.832822, 8.561329], [6.257894, 7.225995, 10.120376], [4.69136, 9.934553, 7.0], [4.688078, 8.132328, 8.561329], [4.69136, 9.934553, 10.122658], [8.974777, 1.281691, 17.086039], [10.418907, 2.671306, 15.471845], [8.974777, 1.281691, 13.614658], [6.567895, 3.782997, 17.086039], [8.012024, 5.172612, 15.471845], [6.567895, 3.782997, 13.614658], [5.605142, 0.447923, 17.086039], [7.049271, 1.837537, 15.471845], [5.605142, 0.447923, 13.614658], [4.161012, 6.284303, 17.086039], [5.605142, 7.673917, 15.471845], [4.161012, 6.284303, 13.614658], [3.198259, 2.949229, 17.086039], [4.642389, 4.338843, 15.471845], [3.198259, 2.949229, 13.614658], [-4.022388, 10.453146, 17.086039], [3.679636, 1.003769, 15.471845], [-4.022388, 10.453146, 13.614658], [1.75413, 8.785609, 17.086039], [3.198259, 10.175223, 15.471845], [1.75413, 8.785609, 13.614658], [0.791377, 5.450534, 17.086039], [2.235506, 6.840149, 15.471845], [0.791377, 5.450534, 13.614658], [-0.171376, 2.11546, 17.086039], [1.272753, 3.505074, 15.471845], [-0.171376, 2.11546, 13.614658], [5.123765, 9.619377, 17.086039], [0.31, 0.17, 15.471845], [5.123765, 9.619377, 13.614658], [-1.615506, 7.95184, 17.086039], [-0.171376, 9.341455, 15.471845], [-1.615506, 7.95184, 13.614658], [9.93753, 4.616766, 17.086039], [-1.134129, 6.00638, 15.471845], [9.93753, 4.616766, 13.614658], [7.530648, 7.118072, 17.086039], [-3.541012, 8.507686, 15.471845], [7.530648, 7.118072, 13.614658]]}, "relaxed": {"symbols": ["S", "Mo", "S", "S", "W", "S", "S", "W", "S", "S", "W", "S", "S", "Mo", "S", "S", "W", "S", "S", "W", "S", "S", "W", "S", "S", "Mo", "S", "S", "W", "S", "S", "W", "S", "S", "W", "S", "S", "Mo", "S", "S", "W", "S", "S", "W", "S", "S", "W", "S", "Se", "W", "Te", "Se", "W", "Te", "Se", "W", "Te", "Se", "W", "Te", "Se", "W", "Te", "Se", "W", "Te", "Se", "W", "Te", "Se", "W", "Te", "Se", "W", "Te", "Se", "W", "Te", "Se", "W", "Te", "Se", "W", "Te", "Se", "W", "Te"], "cell": [[12.515789, 0.0, 0.0], [-6.257894, 10.838992, 0.0], [0.0, 0.0, 24.269699]], "positions": [[0.000466, 1.808363, 7.0], [-0.000713, -0.000987, 8.575493], [0.001165, 1.803843, 10.149784], [-1.562465, 4.516112, 7.001774], [-1.55771, 2.713505, 8.577192], [-1.559178, 4.515401, 10.156998], [3.129613, 1.806114, 7.006202], [0.001725, 5.413164, 8.580403], [3.128649, 1.802021, 10.154864], [1.563496, 4.515456, 7.002305], [1.560042, 2.711959, 8.578645], [1.565623, 4.513394, 10.158806], [-3.128812, 7.227699, 7.002897], [-3.12796, 5.419769, 8.580362], [-3.129023, 7.226301, 10.161407], [-4.691644, 9.934013, 7.001257], [-4.688454, 8.131167, 8.580315], [-4.696562, 9.933004, 10.154546], [2.6e-05, 7.226228, 7.006949], [-3.12939, 10.830922, 8.580052], [0.000935, 7.226486, 10.158461], [-1.566039, 9.93455, 7.002914], [-1.570212, 8.132199, 8.581653], [-1.566519, 9.934115, 10.161563], [6.257746, 1.808684, 7.002952], [6.257115, 0.000768, 8.5804], [6.259075, 1.808536, 10.161095], [4.695126, 4.515243, 7.003551], [4.699245, 2.712661, 8.582096], [4.694066, 4.515057, 10.162858], [9.386457, 1.807332, 7.004414], [6.257683, 5.413035, 8.582491], [9.38948, 1.809699, 10.149537], [7.820663, 4.515878, 7.00294], [7.817047, 2.7144, 8.580548], [7.823895, 4.51736, 10.160797], [3.128443, 7.227657, 7.002707], [3.129206, 5.419433, 8.581213], [3.126601, 7.228921, 10.160457], [1.565277, 9.935005, 7.002043], [1.569392, 8.133658, 8.58104], [1.563921, 9.939146, 10.158012], [6.257489, 7.22543, 7.006588], [3.127747, 10.834097, 8.577605], [6.254367, 7.226985, 10.156109], [4.691161, 9.934498, 7.000458], [4.686322, 8.132687, 8.57968], [4.689975, 9.93791, 10.151462], [8.974822, 1.281605, 17.269665], [10.417093, 2.671818, 15.673645], [8.972042, 1.278657, 13.836943], [6.568073, 3.782771, 17.268978], [8.011028, 5.172201, 15.672115], [6.566362, 3.782154, 13.831029], [5.604499, 0.447214, 17.269244], [7.047661, 1.836953, 15.672384], [5.605526, 0.447799, 13.831776], [4.161054, 6.283926, 17.26902], [5.606029, 7.672252, 15.673003], [4.162686, 6.282707, 13.831969], [3.198634, 2.949458, 17.26913], [4.643473, 4.338787, 15.672089], [3.198981, 2.952947, 13.833183], [-4.022062, 10.453044, 17.269182], [3.680755, 1.005069, 15.672088], [-4.018612, 10.456228, 13.835289], [1.754165, 8.785789, 17.268877], [3.198088, 10.174052, 15.672766], [1.755084, 8.78182, 13.832681], [0.790819, 5.451675, 17.26926], [2.235824, 6.83996, 15.672097], [0.78949, 5.45222, 13.832716], [-0.171503, 2.114942, 17.269649], [1.273013, 3.507123, 15.673048], [-0.172866, 2.118186, 13.839201], [5.1239, 9.619315, 17.269699], [0.311061, 0.169726, 15.673336], [5.126767, 9.616636, 13.837942], [-1.615226, 7.951791, 17.268912], [-0.171326, 9.340724, 15.670924], [-1.615486, 7.952686, 13.830611], [-2.578414, 4.61697, 17.269256], [-1.134866, 6.007152, 15.67093], [-2.582874, 4.617235, 13.834041], [7.531816, 7.117793, 17.269176], [-3.539687, 8.507637, 15.671619], [7.532246, 7.117732, 13.832701]]}}, "run_times": ["r²SCAN+rVV10 relaxation of a free sheet in VASP, on 5×5 k-points (12 atoms): 1,694 s on 16 vCPUs (AMD EPYC).", "r²SCAN and HSE06 bands of a free sheet in VASP, on 6×6 k-points (12 atoms): 238 s on 60 vCPUs (Intel Xeon).", "r²SCAN bands of a free sheet with spin–orbit coupling in VASP, on 6×6 k-points (12 atoms): 165 s on 60 vCPUs (Intel Xeon).", "r²SCAN+rVV10 relaxation of a free sheet in VASP, on 9×9 k-points (3 atoms): 325 s on 16 vCPUs (Intel Xeon).", "r²SCAN and HSE06 bands of a free sheet in VASP, on 18×18 k-points (3 atoms): 241 s on 16 vCPUs (Intel Xeon).", "r²SCAN bands of a free sheet with spin–orbit coupling in VASP, on 36×36 k-points (3 atoms): 333 s on 16 vCPUs (AMD EPYC).", "r²SCAN+rVV10 search for the stack's spacing in VASP, on 2×2 k-points (87 atoms): 4,418 s on 60 vCPUs (AMD EPYC).", "r²SCAN+rVV10 relaxation of the stack in VASP, on 2×2 k-points (87 atoms): 2,678 s on 60 vCPUs (AMD EPYC).", "r²SCAN+rVV10 energy and dipole of the stack in VASP, on 2×2 k-points (87 atoms): 1,589 s on 60 vCPUs (AMD EPYC).", "r²SCAN+rVV10 energy and dipole of the stack's lower sheet in VASP, on 2×2 k-points (48 atoms): 588 s on 60 vCPUs (AMD EPYC).", "r²SCAN+rVV10 energy and dipole of the stack's upper sheet in VASP, on 2×2 k-points (39 atoms): 555 s on 60 vCPUs (AMD EPYC)."]}